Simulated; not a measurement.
{"film": "amorphous In₂O₃ (in cells of 150 atoms)", "defect": "one added H", "series": "Added H atoms in amorphous In₂O₃ (in cells of 150 atoms), from site to site", "method": "Plane-wave PAW DFT in our DFT code, at the one k-point (¼, ¼, ¼) and at the film's own fixed lattice. r²SCAN found the structures, with the middle of a smooth cutoff at 330 eV in the searches and then at 540 eV. HSE06, DD-PBE0 and HISS are single points at those structures, at 510 eV. DD-PBE0 has 1/ε∞ = 0.238 of exact exchange, by the film's calculated ε∞, and HISS is a double range-separated hybrid. An even number of electrons was relaxed without spin, and then tested for a lower magnetic state in r²SCAN, but in the hybrids only at saddles with a narrow gap. \"HSE06, relaxed\" is no single point, but has each structure converged again in HSE06. At each charge DFT relaxed starting structures about the site, and for a full shell that stayed there a learned potential proposed more. The lowest form at the site was taken, which needn't be the lowest in the cell. Where hops were searched, it then settled, step by step, into any lower minimum that it reaches with its electrons kept, either over less than 0.2 eV or, if that minimum is no hop away, by a way no higher than its lowest hop. Values are for the settled form unless they say otherwise. H was searched throughout one sphere, of radius 3.5 Å about an O, so its forms lie at different places. At +1 it's a hydroxyl. At −1 it was searched as H⁻ on metal, and separately as a hydroxyl beside two electrons that metals trap within 4.2 Å of the H, and a level takes the lower of those in each method unless it says otherwise. That second search mostly began by drawing two metals together as the O between them made way, or by making room for a lone pair on any Sn, Sb or Ge. It had no learned potential, hops or settling, so how fast its form arises is unknown, and charge 0 wasn't started from it. A hop moves an O or H by over 1.5 Å to another site, or changes what an H is bonded to. It keeps any trapped electrons at every minimum and saddle on its way, and in r²SCAN has a barrier back of at least 0.15 eV. Its barrier is r²SCAN's highest saddle over the start, with no zero-point energy or correction for images. Where it has several, those within 0.1 eV of that one were tested too, and some lower ones, as where its prefactor is large. Its rate adds the waiting time over any of them that lengthens the wait by a quarter or more in some method. An untested one may still be the slowest. A rate is along that one way, and counts no time in any minimum but the start. A hop's end may fall further. A single hop may be undone, so these aren't the activation energies of diffusion. Climbing-image nudged elastic bands (NEBs) ran towards the likeliest neighbouring minima. A saddle was sought at each hump, and any that converged was relaxed down both sides, until saddles, or NEBs with no hump, joined the two ends, or a few rounds had run. The lowest hops found are given, with each sort of end in turn. Rates are from harmonic transition-state theory with quantum modes and no thermal expansion, times Skodje and Truhlar's tunnelling factor for a parabolic barrier. A prefactor is one saddle's rate divided by exp(−barrier/kT), so it includes the zero-point energy, which the barrier leaves out. Every method's rate has r²SCAN's prefactor, in which any other mode within 15 cm⁻¹ of zero counts as 15. The modes are the whole cell's, at the lower cutoff. Structures and charges are r²SCAN's. A metal counts as bonded to O and to H within 2.65 and 2.45 Å for In. A bond to O is broken or made if it passes that by 0.15 Å on both sides. Coordinates are in Å from the O, the vacant site, the H or the middle of two H.", "film's_making": "The film is modelled by 6 cubic and periodic cells of 150 atoms, with no surface and no hydrogen of their own. They're fully oxidised (In at +3), so no cation dopes them, and they have no carriers. A learned potential cooled each from a melt, at 30 K/ps from 1,900 to 700 K, at no pressure. 6 more of this film's cells were dropped for beginning to crystallise. r²SCAN relaxed the cells to zero pressure, though a cube keeps a shear stress, mostly of 1 to 2 GPa, and aged them: it put a vacancy (neutral, and +2) or a proton at each O, or a hydride beside each metal atom, relaxed, undid that and relaxed again, and kept forms that were over 0.04 eV lower with no O–O or metal–metal bond. A wider search can still find lower ones. A sputtered or ALD film isn't made so, and its structure may differ.", "known_errors": "A random sample of defects was repeated, across some tens of amorphous oxides of In or Sn with various other cations. At the same structures, 55 r²SCAN barriers differed in VASP by 0.04 eV (root mean square; 5% of their mean). Against the RPA at the same structures, 227 barriers differed by 14% of their mean in r²SCAN, 8% in HSE06, 7% in DD-PBE0 and 18% in HISS (root mean squares). On average r²SCAN's were 7% lower, and HISS's 7% higher. The following tests are of the same methods in amorphous In–Ga–Zn oxides, and not in this film. At 34 sites r²SCAN's search was repeated with twice the effort and another seed. Of their 50 lowest barriers, 37 stayed within 0.05 eV. The rest moved by a median of 24%, and three several-fold, mostly as the defect began in another form. At the full cutoff and with opposite finite differences, 12 hops' r²SCAN prefactors moved by 0.08 of a decade (root mean square; 20%), but the harmonic approximation itself wasn't tested. Converged again in cells eight times as large, in r²SCAN at the lower cutoff, 61 barriers moved by 0.10 eV (root mean square; 12% of their mean), and most where the defect rearranges the film widely. Nine more had saddles whose filled level lay over r²SCAN's conduction edge or within 0.3 eV of it, and at least four of those ionised. Even with their electrons kept at the defect, the nine fell by 25% on average (17% in HSE06 at those structures), and two by over 75%. ", "lab_check": "Nothing that this method gives for defects in this film has been checked against measurements. Against six measured amorphous oxides with Sn or Mg, HSE06's gaps were on average 31% too narrow, and HISS's and DD-PBE0's 12 and 15% off (root mean squares). What follows is of the same method in oxides of In, Ga and Zn alone. We found no measurement of single hops in a film, or of H⁻'s, so only H⁺'s long-range diffusion was tested. For H⁺ in crystalline In₂O₃, HSE06's diffusivity at 450 °C was 6 times the measured one, within our bar of 30 times, but its activation energy was 44% (0.21 eV) too high, which misses our bar of 25%. In amorphous InGaZnO₄, HSE06's diffusivity (a geometric mean of eight cells) was off from four measured ones by a factor of 12 (from the logarithms' root mean square), within the bar of 30, being about 12 times too low at 100 °C and 19 times too high at 400. Its activation energy was 54% (0.44 eV) over the slope through those four, which misses the bar of 25%, and the other methods' were 46 to 68% over. The search was widened after the first comparison, in which HSE06 had a factor of 14 and 61%. The four are from one study, by way of a later paper's figure, of films rich in H whose ratio we took to be 1:1:1, and don't lie on one line: deuterium's slope up to 200 °C is 0.89 eV, and H's from 300 °C is 1.29. In crystalline ZnO, where we set no bar as measured slopes disagree, HSE06's diffusivity at 300 °C was about 85 times two measured ones, which traps may lower. Models of films' anneals and transistors' drift that were built on like calculations have missed their tests against measurements.", "cell": {"atoms": "In60 O90", "side_Å": 12.49, "film's_density_g/cm³": 7.01}, "site": "cell 1, site 146, an O that was chosen at random, apart from its cell's others", "charges": [{"charge": "+1", "start": {"hydrogen_is": "a hydroxyl", "hydrogen": [{"nearest_O_Å": 1.008, "next_O_Å": 1.59, "between_those_O_Å": 2.58, "nearest_O's_metals": "In at 2.18 Å (6 O), In at 2.23 Å (6 O), In at 2.27 Å (6 O)", "Bader_charge_e": 0.62}]}, "search": "47 relaxations at neighbouring places, 131 NEBs and 137 saddles", "hops": [{"hop": "the proton moves to another O", "saddles_on_the_way": 1, "H_moves_Å": [1.8], "film's_change": {"furthest_move": "O by 0.71 Å", "move_over_0.5_Å": "1 O and 1 In", "bonds_broken": "2 In–O", "bonds_made": "2 In–O"}, "saddle": {"its_unstable_mode_moves_most": "H", "hydrogen": [{"nearest_O_Å": 1.188, "next_O_Å": 1.28, "between_those_O_Å": 2.46, "nearest_O's_metals": "In at 2.10 Å (6 O), In at 2.16 Å (6 O), In at 2.23 Å (6 O)", "Bader_charge_e": 0.62}], "atoms_within_3.5_Å_of_the_moving_H_xyz": "H 0.00 0.00 0.00; O 0.54 -1.06 -0.05; O -0.58 1.12 0.25; In 1.31 1.73 0.94; O 1.80 1.35 -1.15; In -1.19 -2.31 0.25; O -2.51 -0.88 -0.59; In -2.44 0.55 1.11; O 1.50 -0.07 2.40; O -1.37 -1.24 2.24; In 1.37 -1.91 -1.77; In 1.95 -2.06 1.36; O -1.02 1.67 -2.56; In -0.80 3.05 -1.01; O -0.02 -0.77 -3.24; In -2.19 -0.21 -2.60; In 1.10 1.18 -3.10", "imaginary_wavenumber_cm⁻¹": 891}, "end": {"hydrogen_is": "a hydroxyl", "hydrogen": [{"nearest_O_Å": 0.987, "next_O_Å": 1.83, "between_those_O_Å": 2.72, "nearest_O's_metals": "In at 2.14 Å (6 O), In at 2.16 Å (6 O), In at 2.34 Å (5 O)", "Bader_charge_e": 0.61}]}, "end_over_the_start_eV": {"r²SCAN": 0.22, "HSE06": 0.21, "DD-PBE0": 0.21, "HISS": 0.18, "HSE06, relaxed": 0.21}, "barrier_eV": {"r²SCAN": 0.46, "HSE06": 0.51, "DD-PBE0": 0.5, "HISS": 0.56, "HSE06, relaxed": 0.51}, "barrier's_range_across_methods": {"eV": 0.1, "percent_of_their_mean": 19}, "zero-point_change_eV": -0.13, "rates": {"100 °C": {"prefactor_THz": 450.0, "log10_of_the_rate_per_second": {"r²SCAN": 8.4, "HSE06": 7.8, "DD-PBE0": 7.9, "HISS": 7.1, "HSE06, relaxed": 7.7}, "range_in_decades": 1.3, "H's_rate_over_D's": 3.3}, "250 °C": {"prefactor_THz": 190.0, "log10_of_the_rate_per_second": {"r²SCAN": 9.8, "HSE06": 9.4, "DD-PBE0": 9.4, "HISS": 8.9, "HSE06, relaxed": 9.3}, "range_in_decades": 0.9, "H's_rate_over_D's": 2.4}, "400 °C": {"prefactor_THz": 120.0, "log10_of_the_rate_per_second": {"r²SCAN": 10.6, "HSE06": 10.3, "DD-PBE0": 10.3, "HISS": 9.9, "HSE06, relaxed": 10.2}, "range_in_decades": 0.7, "H's_rate_over_D's": 2.0}}}, {"hop": "the proton moves to another O", "saddles_on_the_way": 2, "at_the_highest": "H turns on its O", "H_moves_Å": [2.7], "film's_change": {"furthest_move": "In by 0.66 Å", "move_over_0.5_Å": "1 In and 1 O", "bonds_broken": "4 In–O", "bonds_made": "2 In–O"}, "saddle": {"its_unstable_mode_moves_most": "H", "hydrogen": [{"nearest_O_Å": 0.972, "next_O_Å": 2.0, "between_those_O_Å": 2.87, "nearest_O's_metals": "In at 2.11 Å (6 O), In at 2.26 Å (6 O), In at 2.54 Å (6 O)", "Bader_charge_e": 0.56}], "atoms_within_3.5_Å_of_the_moving_H_xyz": "H 0.00 0.00 0.00; O 0.84 -0.42 -0.26; O -1.47 0.11 1.36; In 0.36 -0.20 2.22; O -1.69 0.43 -1.54; In 0.35 -0.20 -2.30; In -1.64 1.86 0.08; O 0.16 2.48 0.89; O 0.19 -2.53 1.41; O 0.88 1.88 -2.04; In 3.06 -0.08 0.05; O -0.82 -2.14 -2.24; O 2.43 0.11 2.21; In 0.75 -3.17 -0.55; O 2.70 -2.15 -0.45", "imaginary_wavenumber_cm⁻¹": 319}, "end": {"hydrogen_is": "a hydroxyl", "hydrogen": [{"nearest_O_Å": 1.008, "next_O_Å": 1.61, "between_those_O_Å": 2.61, "nearest_O's_metals": "In at 2.09 Å (5 O), In at 2.14 Å (6 O)", "Bader_charge_e": 0.6}]}, "end_over_the_start_eV": {"r²SCAN": -0.08, "HSE06": -0.05, "DD-PBE0": -0.06, "HISS": -0.04, "HSE06, relaxed": -0.04}, "barrier_eV": {"r²SCAN": 0.84, "HSE06": 0.9, "DD-PBE0": 0.89, "HISS": 0.94, "HSE06, relaxed": 0.9}, "barrier's_range_across_methods": {"eV": 0.09, "percent_of_their_mean": 10}, "zero-point_change_eV": -0.05, "rates": {"100 °C": {"prefactor_THz": 480.0, "log10_of_the_rate_per_second": {"r²SCAN": 3.3, "HSE06": 2.6, "DD-PBE0": 2.7, "HISS": 2.1, "HSE06, relaxed": 2.5}, "range_in_decades": 1.3, "H's_rate_over_D's": 1.2}, "250 °C": {"prefactor_THz": 470.0, "log10_of_the_rate_per_second": {"r²SCAN": 6.6, "HSE06": 6.0, "DD-PBE0": 6.1, "HISS": 5.7, "HSE06, relaxed": 6.0}, "range_in_decades": 0.9, "H's_rate_over_D's": 1.2}, "400 °C": {"prefactor_THz": 490.0, "log10_of_the_rate_per_second": {"r²SCAN": 8.4, "HSE06": 8.0, "DD-PBE0": 8.0, "HISS": 7.7, "HSE06, relaxed": 7.9}, "range_in_decades": 0.7, "H's_rate_over_D's": 1.2}}}, {"hop": "the proton moves to another O", "saddles_on_the_way": 2, "H_moves_Å": [3.19], "film's_change": {"furthest_move": "O by 0.69 Å", "move_over_0.5_Å": "2 O", "bonds_broken": "5 In–O", "bonds_made": "4 In–O"}, "saddle": {"its_unstable_mode_moves_most": "H", "hydrogen": [{"nearest_O_Å": 1.194, "next_O_Å": 1.27, "between_those_O_Å": 2.44, "nearest_O's_metals": "In at 2.14 Å (5 O), In at 2.21 Å (6 O), In at 2.43 Å (6 O)", "Bader_charge_e": 0.6}], "atoms_within_3.5_Å_of_the_moving_H_xyz": "H 0.00 0.00 0.00; O 0.83 -0.21 -0.83; O -0.99 -0.15 0.79; In -1.18 -1.58 -0.95; O 1.33 1.33 1.66; In 0.15 -0.22 2.62; In 2.11 -1.57 0.21; In -2.46 1.33 -0.17; In 1.18 2.57 -0.27; O -0.94 2.70 -0.47; O 0.33 -2.87 -0.05; O -2.24 0.02 -1.84; O 1.62 -1.83 2.20; In 1.40 -0.89 -2.86", "imaginary_wavenumber_cm⁻¹": 1017}, "end": {"hydrogen_is": "a hydroxyl", "hydrogen": [{"nearest_O_Å": 0.978, "next_O_Å": 2.05, "between_those_O_Å": 2.78, "nearest_O's_metals": "In at 2.23 Å (6 O), In at 2.30 Å (6 O), In at 2.40 Å (6 O)", "Bader_charge_e": 0.59}]}, "end_over_the_start_eV": {"r²SCAN": 0.66, "HSE06": 0.65, "DD-PBE0": 0.65, "HISS": 0.64, "HSE06, relaxed": 0.66}, "barrier_eV": {"r²SCAN": 1.09, "HSE06": 1.15, "DD-PBE0": 1.15, "HISS": 1.24, "HSE06, relaxed": 1.16}, "barrier's_range_across_methods": {"eV": 0.14, "percent_of_their_mean": 12}, "zero-point_change_eV": -0.15, "rates": {"100 °C": {"prefactor_THz": 4500.0, "log10_of_the_rate_per_second": {"r²SCAN": 0.9, "HSE06": 0.1, "DD-PBE0": 0.2, "HISS": -1.0, "HSE06, relaxed": 0.0}, "range_in_decades": 1.9, "H's_rate_over_D's": 4.7}, "250 °C": {"prefactor_THz": 1200.0, "log10_of_the_rate_per_second": {"r²SCAN": 4.5, "HSE06": 4.0, "DD-PBE0": 4.0, "HISS": 3.2, "HSE06, relaxed": 3.9}, "range_in_decades": 1.4, "H's_rate_over_D's": 2.8}, "400 °C": {"prefactor_THz": 640.0, "log10_of_the_rate_per_second": {"r²SCAN": 6.6, "HSE06": 6.2, "DD-PBE0": 6.2, "HISS": 5.6, "HSE06, relaxed": 6.1}, "range_in_decades": 1.1, "H's_rate_over_D's": 2.2}}}], "notes": ["It also shifts to and from a neighbouring place, over less than 0.2 eV and with too low a barrier back to count as a hop."]}, {"charge": "−1", "start": {"hydrogen_is": "H on metal", "hydrogen": [{"nearest_O_Å": 2.357, "its_metals": "In at 2.00 Å (6 O), In at 2.09 Å (4 O)", "Bader_charge_e": -0.47}]}, "search": "85 relaxations at neighbouring places, 24 NEBs and 38 saddles", "ionising": "It can give electrons to the conduction band, as it becomes a hydroxyl. In r²SCAN the lowest such way found has its top 0.70 eV over the start. That is only an upper bound, and has no rate, since the band lies well over its true edge at this k-point. That way is lower than any hop that was found at this charge, so in r²SCAN it would probably ionise first.", "hops": [{"hop": "H moves among the metals", "saddles_on_the_way": 2, "H_moves_Å": [5.04], "film's_change": {"furthest_move": "O by 1.11 Å", "move_over_0.5_Å": "4 O and 1 In", "bonds_broken": "5 In–O", "bonds_made": "5 In–O"}, "saddle": {"its_unstable_mode_moves_most": "H", "hydrogen": [{"nearest_O_Å": 2.08, "its_metals": "In at 1.68 Å (3 O), In at 2.13 Å (6 O)", "Bader_charge_e": -0.34}], "atoms_within_3.5_Å_of_the_moving_H_xyz": "H 0.00 0.00 0.00; In -1.32 1.00 -0.33; O 1.04 -1.67 -0.68; In 1.46 -0.88 1.28; O -1.91 -1.66 0.18; O 0.41 0.67 2.48; O 0.09 2.40 -1.13; In 0.91 -0.65 -2.45; O 2.53 0.81 0.56; In -0.71 -2.94 -0.87; O -1.72 2.41 1.19; O -2.74 0.60 -1.72; O 0.44 -2.46 2.24; In 2.33 2.22 -1.03; O -0.90 -1.95 -2.73", "imaginary_wavenumber_cm⁻¹": 152}, "end": {"hydrogen_is": "H on metal", "hydrogen": [{"nearest_O_Å": 2.265, "its_metals": "In at 1.81 Å (5 O), In at 1.83 Å (5 O)", "Bader_charge_e": -0.44}]}, "end_over_the_start_eV": {"r²SCAN": 0.73, "HSE06": 0.6, "DD-PBE0": 0.61, "HISS": 0.49}, "barrier_eV": {"r²SCAN": 0.97, "HSE06": 0.75, "DD-PBE0": 0.77, "HISS": 0.58, "HSE06, relaxed": 0.7}, "barrier's_range_across_methods": {"eV": 0.39, "percent_of_their_mean": 52}, "zero-point_change_eV": 0.07, "rates": {"100 °C": {"prefactor_THz": 0.15, "log10_of_the_rate_per_second": {"HSE06": 1.0, "DD-PBE0": 0.8, "HISS": 3.3, "HSE06, relaxed": 1.8}, "range_in_decades": 2.6, "H's_rate_over_D's": 0.9}, "250 °C": {"prefactor_THz": 0.25, "log10_of_the_rate_per_second": {"HSE06": 4.2, "DD-PBE0": 4.0, "HISS": 5.8, "HSE06, relaxed": 4.7}, "range_in_decades": 1.8, "H's_rate_over_D's": 1.0}, "400 °C": {"prefactor_THz": 0.33, "log10_of_the_rate_per_second": {"HSE06": 5.9, "DD-PBE0": 5.7, "HISS": 7.2, "HSE06, relaxed": 6.3}, "range_in_decades": 1.4, "H's_rate_over_D's": 1.0}}, "notes": ["At the saddle, in r²SCAN, the highest filled level lies over the conduction edge or within 0.3 eV of it, so in a larger cell the band may take its electrons.", "At the end, relaxing in HSE06 led to another structure, with a move of 0.6 Å, so that has no value."]}]}], "note_on_the_runs": "A run of rough relaxations has up to four, with the time of all and the steps of the longest.", "run_times": ["rough r²SCAN relaxations of a search, in our DFT code, 41 runs (151 atoms): 94 to 2,117 s each on 4 vCPUs (AMD EPYC, Intel Xeon).", "rough r²SCAN bands, with their saddles and descents, in our DFT code, 155 runs (151 atoms): 99 to 6,188 s each on 4 vCPUs (AMD EPYC, Intel Xeon).", "r²SCAN saddle search and single point, in our DFT code, 5 runs (151 atoms): 184 to 656 s each on 8 vCPUs (AMD EPYC, Intel Xeon).", "single points in HSE06, DD-PBE0, HISS, with the search for lower states, in our DFT code, 8 runs (151 atoms): 34 to 58 s each on one H100.", "HSE06 saddle search and single point, in our DFT code, 4 runs (151 atoms): 28 to 37 s each on one H100.", "r²SCAN relaxation and single point, in our DFT code, 4 runs (151 atoms): 163 to 485 s each on 8 vCPUs (AMD EPYC, Intel Xeon).", "HSE06 relaxation and single point, in our DFT code, 4 runs (151 atoms): 20 to 26 s each on one H100.", "the whole cell's rough r²SCAN force constants, by finite differences, in our DFT code, 7 runs (151 atoms): 147 to 175 s each on one H100.", "single points in r²SCAN, HSE06, DD-PBE0, HISS, with the search for lower states, in our DFT code, 2 runs (151 atoms): 36 s each on one H100."]}